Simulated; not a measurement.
{"formula": "CrPd4Au", "space_group": "C2/m", "property": "magnetocrystalline anisotropy and orbital moments", "method": {"name": "r²SCAN with spin–orbit coupling, in the projected form, by second variation, summed by tetrahedra", "program": "dft", "known_error": "On 20 ferromagnetic metals in our tests, given their measured structures and orders, it had the measured easy direction for 16 and the anisotropy constant within a factor of two for 10, but another order can reverse its sign. r²SCAN has no unique form for spins that can tilt. On 60 random magnets with small cells, in the DFT code but with smearing, older PAW data and coarser k-meshes, the spin–orbit part in its multicollinear form, which we trust less, differed from the projected form's by a median of 21%, and had the other sign for 6. In the projected form, second variation came within 10% of self-consistent runs for 56 of the 58 of those that had both."}, "notes": ["In the calculated order, spins are opposed in half of the Cr–Cr pairs at 4.80 Å and in all at 4.83 Å. The real crystal's pattern can be another.", "With so heavy an element, second variation can be a third off a self-consistent result.", "The anisotropy is for 0 K, and includes the dipolar energy. We haven't tested the orbital moments against measurements.", "An element's sites are numbered as they come in the structure.", "The remaining notes are on the crystal's structure and ground state.", "r²SCAN puts the magnetic metals Cr, Fe and Co too low in energy beside many of their compounds, so one that has been made can seem unstable, most of all where that element is among its competing phases.", "r²SCAN can give a metal moments that are too large, or that the real one lacks, and can choose the wrong order."], "structure": {"cell": {"a": 4.805, "b": 8.383, "c": 4.797, "beta": 108.63}, "sites": [["Cr", "2a", 0, 0, 0], ["Pd", "4g", 0, 0.3329, 0], ["Pd", "4h", 0, 0.1648, 0.5], ["Au", "2d", 0, 0.5, 0.5]], "relaxed_in": "r²SCAN", "starting_structure": "a calculated one from the Alexandria database"}, "values": {"anisotropy_constant_MJ_per_m3": 1.2, "anisotropy_energy_meV_per_magnetic_atom": 0.69, "easy_axis": "[0.23 0 1]", "hard_axis": "[1 0 0.10]", "direction_is_clear_of_the_k_point_error": true, "orbital_moments_μB": {"spins along [0.23 0 1]": {"Cr": 0.01, "Pd1": 0.011}, "spins along b": {"Cr": 0.017, "Pd1": 0.019}}}, "ground_state": {"method": "r²SCAN", "program": "dft", "energy_above_hull_meV_per_atom": 22, "magnetic_order": "antiferromagnetic"}, "notes_on_the_results": {"notes": ["Spin–orbit coupling is added to the collinear state by second variation. In r²SCAN the spin moments within atomic spheres are Cr ±3.43 μB.", "The easiest direction is [0.23 0 1]. Spins along b cost 0.69 meV per magnetic atom more, and along [1 0 0.10], the hardest, 1.13. The barrier between the first two is K = 1.20 MJ/m³, to within about 0.06 from the k-points and how they are summed.", "In meV per magnetic atom, the energy along b less that along [0.23 0 1] is made of +0.72 from spin–orbit coupling in second variation with smearing, −0.03 from removing the smearing and +0.00 from the dipolar fields between the atoms (without a sample's shape). Half the change in each element's spin–orbit energy is Cr −0.02, Pd +0.10, Au +0.59. That splits what two elements cause together equally between them, and would add up to the first part if second order were exact.", "Orbital moments are means over a site's atoms, projected on orthogonalised (Löwdin) atomic orbitals, in second variation, and positive where parallel to the atom's spin.", "The dipolar part is summed over the spin density of the run without spin–orbit coupling. It leaves out each atom's field on itself, taking an atom to be all the points that lie nearest to it.", "In its projected form, r²SCAN sees the spin density only along the direction that is being tested, so a tilt of the spins away from that direction has no exchange field.", "The finest k-mesh has 1,728 points. The directions' energies are summed on it by tetrahedra, which have no smearing but converge more slowly with the k-mesh. The density, the spin and orbital moments and the elements' shares have a Gaussian smearing of 0.1 eV. The PAW data and the cutoff, of 528 eV, are the defaults of the DFT code."]}, "run_times": {"this_property": ["r²SCAN single point (12 atoms, 216 k-points, spin-polarised): 27 s on 8 vCPUs (Intel Xeon).", "NumPy and SciPy, dipolar sum over the spin density: 4 s on 8 vCPUs (Intel Xeon).", "r²SCAN single point with force-theorem magnetic anisotropy, continued from the converged state (12 atoms, 216 k-points, 1,728-point k-mesh for the non-self-consistent bands, spin-polarised): 5.0 min on 8 vCPUs (Intel Xeon).", "Together these used 44 vCPU-minutes."]}}